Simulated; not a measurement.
{"formula": "MgAgSn", "space_group": "I4/mmm", "property": "electric field gradients and quadrupole couplings", "method": {"name": "r²SCAN", "program": "dft", "known_error": "In our tests on 74 crystals, 83 quadrupole couplings of various elements lay typically 10% from the measured ones, and within 25% four times in five, though small ones can be far off."}, "notes": ["The gradients are for atoms at rest. Vzz is the tensor's principal value of largest size. A coupling is the size of eQVzz/h, for the isotope's tabulated quadrupole moment Q (Stone, IAEA, INDC(NDS)-0833, 2021).", "Spin–orbit coupling is left out, which can move the gradients at and beside Sn. In our tests it moved some heavy elements' by next to nothing, and Bi's in Bi₂Se₃ by over half."], "caution": "Some of these results are doubtful; see the notes after them.", "values": {"sites": {"Mg": {"Vzz_1e21_V_per_m2": 0.11, "asymmetry": 0.0, "Vzz_axis": "along c", "isotope": "25Mg", "quadrupole_coupling_size_MHz": 0.546, "highest_NQR_line_MHz": 0.164}, "Ag": {"Vzz_1e21_V_per_m2": 0.97, "asymmetry": 0.0}, "Sn": {"Vzz_1e21_V_per_m2": -4.33, "asymmetry": 0.0}}}, "structure": {"cell": {"a": 3.281, "c": 24.167}, "sites": [["Mg", "4e", 0, 0, 0.1487], ["Ag", "4e", 0, 0, 0.284], ["Sn", "4e", 0, 0, 0.4375]], "relaxed_in": "r²SCAN", "starting_structure": "a calculated one from the Alexandria database"}, "ground_state": {"method": "r²SCAN", "program": "dft", "energy_above_hull_meV_per_atom": 81, "magnetic_order": "none"}, "notes_on_the_results": {"notes": ["At Mg, a coarser mesh of k-points changes the gradient by 18%.", "At Ag and Sn, a coarser mesh of k-points may change the gradient by up to a quarter, or by 0.04 × 10²¹ V/m² where it is small.", "The remaining notes are on the crystal's structure and ground state.", "The crystal lies 81 meV per atom above another structure of this formula, one built by analogy with a form of MgAuSn, in space group F-43m."]}, "run_times": {"this_property": ["r²SCAN single point with electric field gradients (6 atoms, 3,125 k-points): 16 s on 16 vCPUs (Intel Xeon).", "r²SCAN single point with electric field gradients (6 atoms, 1,600 k-points): 39 s on 4 vCPUs (Intel Xeon).", "Together these used 6.9 vCPU-minutes."]}}